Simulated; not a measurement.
{"formula": "NaCuC2", "space_group": "P4/mmm", "property": "elastic stiffness", "method": {"name": "r²SCAN, from the stresses under strains of about 1% with the atoms relaxed, at 0 K", "program": "dft", "known_error": "In our tests of r²SCAN on semiconductors and insulators without moments, the bulk modulus was typically 6% from the measured one (167 crystals), and the shear modulus 4%, mostly too high (57)."}, "notes": ["The constants are the independent ones, in Voigt's notation, with x along a and y in the plane of a and b.", "The first three moduli are a polycrystal's, as Hill's means of Reuss's and Voigt's bounds, and they give the sound speeds and the Debye temperature. The hydrostatic bulk modulus is a single crystal's, in the limit of zero pressure. The minimum conductivity is Cahill's estimate of what vibrations alone would carry in the same solid fully disordered, at high temperature, and isn't the crystal's.", "An elastically stable crystal can still have unstable vibrations.", "The remaining notes are on the crystal's structure and ground state.", "In an intermetallic compound, boride, carbide or silicide of a transition metal, the gap in r²SCAN can be too wide as well as too narrow."], "caution": "Some of these results are doubtful; see the notes after them.", "structure": {"cell": {"a": 3.725, "c": 4.913}, "sites": [["Na", "1a", 0, 0, 0], ["Cu", "1d", 0.5, 0.5, 0.5], ["C", "2h", 0.5, 0.5, 0.1266]], "relaxed_in": "r²SCAN", "starting_structure": "a calculated one from the Materials Cloud three-dimensional crystals database, as copied in the data set Massive Atomic Diversity"}, "values": {"bulk_modulus_GPa": 47.0, "shear_modulus_GPa": 23.2, "young_modulus_GPa": 59.9, "poisson_ratio": 0.29, "elastically_stable": true, "elastic_constants_GPa": {"C11": 46.0, "C12": 14.7, "C13": 3.2, "C33": 453, "C44": 3.4, "C66": 16.6}, "density_g_per_cm3": 2.69, "hydrostatic_bulk_modulus_GPa": 28.8, "bulk_modulus_bounds_GPa": [28.8, 65.2], "shear_modulus_bounds_GPa": [6.9, 39.6], "universal_anisotropy_index": 25, "bulk_over_shear_modulus": 2.02, "young_moduli_along_x_y_z_GPa": [41.3, 41.3, 452], "linear_compressibilities_along_x_y_z_per_TPa": [16.4, 16.4, 1.98], "longitudinal_sound_speed_km_per_s": 5.38, "transverse_sound_speed_km_per_s": 2.94, "mean_sound_speed_km_per_s": 3.28, "debye_temperature_K": 379, "minimum_lattice_thermal_conductivity_W_per_m_K": 0.95}, "ground_state": {"method": "r²SCAN", "program": "dft", "energy_above_hull_meV_per_atom": 283, "magnetic_order": "none"}, "notes_on_the_results": {"notes": ["The crystal is so anisotropic that its polycrystal's moduli are only a rough guide."]}, "run_times": {"this_property": ["r²SCAN relaxation in a fixed cell for the elastic constants, 4 runs (4 atoms, 256 k-points, 4 steps): 12 to 22 s each on 4 vCPUs (Intel Xeon), summing to 60 s."]}}